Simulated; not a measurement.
{"formula": "Zn2Ga3Al6", "space_group": "R-3m", "property": "electric field gradients and quadrupole couplings", "method": {"name": "r²SCAN", "program": "dft", "known_error": "In our tests on 74 crystals, 83 quadrupole couplings of various elements lay typically 10% from the measured ones, and within 25% four times in five, though small ones can be far off."}, "caution": "Some of these results are doubtful; see the notes after them.", "structure": {"cell": {"a": 2.854, "c": 74.885}, "sites": [["Zn", "6c", 0, 0, 0.4555], ["Ga", "3a", 0, 0, 0], ["Ga", "6c", 0, 0, 0.2712], ["Al", "6c", 0, 0, 0.0928], ["Al", "6c", 0, 0, 0.1818], ["Al", "6c", 0, 0, 0.3644]], "relaxed_in": "r²SCAN", "starting_structure": "a calculated one from the Alexandria database"}, "values": {"sites": null}, "ground_state": {"method": "r²SCAN", "program": "dft", "energy_above_hull_meV_per_atom": 66, "magnetic_order": "none"}, "notes_on_the_results": {"notes": ["The gradients are for atoms at rest. Vzz is the tensor's principal value of largest size, in 10²¹ V/m², and η its asymmetry. C_Q is the size of eQVzz/h, for ²⁷Al, which has spin 5/2 and Q = +146.6 mb (Stone, IAEA, INDC(NDS)-0833, 2021). A site's number counts its element's sites in the structure's order. None is given as a value, since a gradient at Al didn't settle.", "At Al1, Vzz = +0.47 along c and η = 0, so ²⁷Al has C_Q = 1.66 MHz and its highest NQR line at 0.498 MHz. A coarser mesh of k-points changes it by 7%.", "The gradient at Al2 didn't settle, since its Vzz of about −0.08 changes by 0.05 on a coarser mesh of k-points.", "At Al3, Vzz = +0.91 along c and η = 0, so ²⁷Al has C_Q = 3.24 MHz and its highest NQR line at 0.971 MHz.", "By Löwdin's projections, Al1's p orbital along the axis of Vzz holds 0.84 electrons, and the two across it 0.72 each on average; Al3's p orbital along the axis of Vzz holds 0.60 electrons, and the two across it 0.65 each on average. These counts move charge from anions to cations, so they compare only between sites with like neighbours, and to about 0.03 electron. In our tests an imbalance of under 0.2 electron followed the gradient poorly.", "Vzz at other sites: Zn −2.25, Ga1 −2.36, Ga2 −2.76.", "At another element's site that isn't called unsure, a coarser mesh of k-points may change the gradient by up to a quarter, or by 0.04 × 10²¹ V/m² where it is small."]}, "run_times": {"this_property": ["r²SCAN single point with electric field gradients (11 atoms, 1,058 k-points): 10 s on 16 vCPUs (AMD EPYC).", "r²SCAN single point with electric field gradients (11 atoms, 625 k-points): 19 s on 4 vCPUs (AMD EPYC).", "r²SCAN single point (11 atoms, 625 k-points): 28 s on 4 vCPUs (AMD EPYC).", "Together these used 5.8 vCPU-minutes."]}}